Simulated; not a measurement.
{"formula": "CaCuZn6", "space_group": "P4/mmm", "property": "electric field gradients and quadrupole couplings", "method": {"name": "r²SCAN", "program": "dft", "known_error": "In our tests on 74 crystals, 83 quadrupole couplings of various elements lay typically 10% from the measured ones, and within 25% four times in five, though small ones can be far off."}, "notes": ["The gradients are for atoms at rest. Vzz is the tensor's principal value of largest size. A coupling is the size of eQVzz/h, for the isotope's tabulated quadrupole moment Q (Stone, IAEA, INDC(NDS)-0833, 2021). A site's number counts its element's sites in the structure's order."], "caution": "Some of these results are doubtful; see the notes after them.", "values": {"sites": {"Ca": {"Vzz_1e21_V_per_m2": 1.28, "asymmetry": 0.0, "isotope": "43Ca", "quadrupole_coupling_size_MHz": 1.26, "highest_NQR_line_MHz": 0.271}, "Cu": {"Vzz_1e21_V_per_m2": 1.6, "asymmetry": 0.0, "Vzz_axis": "along c", "isotope": "63Cu", "quadrupole_coupling_size_MHz": 8.53, "highest_NQR_line_MHz": 4.26}, "Zn1": {"Vzz_1e21_V_per_m2": -2.7, "asymmetry": 0.0, "isotope": "67Zn", "quadrupole_coupling_size_MHz": 7.96, "highest_NQR_line_MHz": 2.39}, "Zn2": {"Vzz_1e21_V_per_m2": 2.15, "asymmetry": 0.41, "isotope": "67Zn", "quadrupole_coupling_size_MHz": 6.33, "highest_NQR_line_MHz": 1.84}}}, "structure": {"cell": {"a": 4.124, "c": 8.126}, "sites": [["Ca", "1a", 0, 0, 0], ["Cu", "1b", 0, 0, 0.5], ["Zn", "2h", 0.5, 0.5, 0.151], ["Zn", "4i", 0, 0.5, 0.3352]], "relaxed_in": "r²SCAN", "starting_structure": "a calculated one from the Alexandria database"}, "ground_state": {"method": "r²SCAN", "program": "dft", "energy_above_hull_meV_per_atom": 107, "magnetic_order": "none"}, "notes_on_the_results": {"notes": ["At Cu, a coarser mesh of k-points changes the gradient by 8%.", "By Löwdin's projections, Cu's d orbitals hold 9.83 electrons, and dxy + dx²−y² − (dxz + dyz)/2 − dz² is −0.01, with z along the axis of Vzz. These counts move charge from anions to cations, so they compare only between sites with like neighbours, and to about 0.03 electron. A positive imbalance makes Vzz more positive, but uneven p orbitals, which aren't counted, often outweigh it.", "At Ca, Zn1 and Zn2, a coarser mesh of k-points may change the gradient by up to a quarter, or by 0.04 × 10²¹ V/m² where it is small."]}, "run_times": {"this_property": ["r²SCAN single point with electric field gradients (8 atoms, 2,744 k-points): 22 s on 16 vCPUs (Intel Xeon).", "r²SCAN single point with electric field gradients (8 atoms, 1,352 k-points): 46 s on 4 vCPUs (Intel Xeon).", "r²SCAN single point (8 atoms, 648 k-points): 34 s on 4 vCPUs (Intel Xeon).", "Together these used 11 vCPU-minutes."]}}